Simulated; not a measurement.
{"title": "On YF₃(010), Si(CH₃)₄ hands one CH₃ to one Y atom, and leaves with one of the surface's halogen atoms", "sort": "barrier of a ligand exchange", "process": "A model of a step in thermal atomic layer etching. Materials and reagents are varied systematically, so this pair needn't be a known or workable etch.", "equation": "F* + Si(CH₃)₄ → CH₃* + SiF(CH₃)₃", "notation": "A star marks what is bound to the surface. Each gas is the one written molecule, though some would condense or form dimers, as those of Al and Ga do strongly.", "surface": "YF₃(010). The reacting atom is one of the top Y atoms, chosen for its low coordination. It starts with 8 F as neighbours, of which no F is terminal. Only paths that hand the ligand to that atom were searched.", "series": [{"series": "On fluorides and fluorinated surfaces, Si(CH₃)₄ hands one CH₃ to a metal atom, and leaves with one of the surface's halogen atoms", "what_changes": "the surface", "here": "YF₃(010)"}, {"series": "On YF₃(010), a reagent hands one CH₃ to one Y atom, and leaves with one of the surface's halogen atoms", "what_changes": "the reagent", "here": "Si(CH₃)₄"}, {"series": "On YF₃(010), Si(CH₃)₃L hands one L to one Y atom, and leaves with one of the surface's halogen atoms", "what_changes": "the ligand L", "here": "CH₃"}, {"series": "On YF₃(010), SiL₄ hands one L to one Y atom, and leaves with one of the surface's halogen atoms", "what_changes": "the ligand L", "here": "CH₃"}], "method": {"slab": "The slab was cut from the crystal, at r²SCAN+rVV10's lattice, as a stoichiometric and nonpolar one whose ending the learned potential PET-MAD chose. Both its sides were relaxed in r²SCAN+rVV10 before its lowest atoms were held. For this record DFT relaxed all but the 36 held atoms of the slab's 144 (Y₃₆F₁₀₈), in a periodic cell of 13.02 by 13.46 Å at 71° (1.66 nm²) that is 27.5 Å high.", "dft": "Plane-wave PAW DFT, with a cutoff of 570 eV (around which the plane waves fade out), the Γ point alone, Gaussian smearing of 0.02 eV and a dipole correction. Each gas is one molecule in a box, at the same cutoff. Structures were converged on r²SCAN+rVV10's own forces, to 0.03 eV/Å unless a doubt says otherwise, by our optimiser, in which a learned potential only chooses the next point. Each energy is then a single point with a search for lower electronic states, magnetic ones included. The values in HSE06-D3(BJ), rev-vdW-DF2, RPBE and ωB97M-V are such single points on r²SCAN+rVV10's structures, and not those methods' own minima or saddles. RPBE has no dispersion term, so can put a state that dispersion binds, as it does a large adsorbed molecule, far too high.", "search": "Paths were searched with the potential PET-MAD (PET-MAD-S 1.6, learned from r²SCAN without spin), with D3(BJ) added. From 64 choices of reacting atoms it relaxed 206 poses with the bonds half made, tried to climb from 32 of them to saddles, and drove the bonds from 20 other starts, and found 40 paths, repeats included. The choices were of these sorts: Si goes to a bridging F of the same Y atom; Si goes to a bridging F that isn't bonded to that Y atom. 4 of the lowest paths were then tried in DFT. The record gives one that runs downhill from the gas if there is one, and otherwise the lowest, preferring those without side reactions. Each saddle has a negative curvature in DFT, and was followed down on both sides. A lower path, or another reaction altogether, may exist. Any barrier between the gas and the path's start wasn't searched for in DFT. Where a path's products lie above its saddle, it was ranked mostly by their energy in the potential. The potential also searched for deeper bound states, from about 30 starts in which the ligand had already passed. By the potential, none was deep enough for its rise to the products to exceed the path's largest.", "zero_point_terms": "They are harmonic, from the vibrations of 20 atoms at and around the reacting bonds, with all the others held.", "warnings": "The optimiser's points go through the program's interface for dynamics, which can warn of a trajectory's energy whenever the search jumps to an unrelated structure. A real change of electronic state at a given structure shows against its single point, and is then listed as a doubt."}, "known_errors": ["This sort missed our check against the temperatures at which chlorosilanes begin to exchange Cl for F on fluoride powders, which tests only an order. Over 14 cases, the path's highest point over the free reagent in r²SCAN+rVV10 put 16 of 22 like pairs (73%) in the measured order, where the mark was 75% and chance gives 50%. No other reagent or sort of surface was tested. Si(CH₃)₄, which doesn't react, lay above SiCl₄ on 5 of the 5 fluorides that have both values, where the mark was 5 of 6. No single step's measured barrier was found.", "A search with twice the effort and another seed led DFT to a highest saddle or a product over 0.1 eV lower in 8 of 28 repeated cases (by up to 1.19 eV), and to another sort of outcome in 3. On bare oxides alone, it found a lower one in 4 of 7. A finer k-mesh changed 14 cases' energies by 0.003 eV on average (0.4% of their mean size), and by at most 0.01.", "Molecules and crystals passed our check of the changes between like cases, against measured or tabulated enthalpies, which include the vibrations that these energies lack. r²SCAN+rVV10's mean errors, with their shares of the enthalpies' mean size, were 0.17 eV (5%) for 19 sublimations of halides, 0.10 eV (9%) for 13 gaseous dimers and adducts, 0.31 eV (33%) for 9 gas reactions that each exchange two to four F for Cl (half of it from InF₃ alone) and 0.33 eV (35%) for 4 reactions that form gaseous acetylacetonates. In the first two groups its values mostly lie above the enthalpies. On r²SCAN+rVV10's structures the four shares were 4, 8, 50 and 52% in HSE06-D3(BJ); 11, 10, 39 and 46% in rev-vdW-DF2; 43, 42, 41 and 53% in RPBE; 4, 5, 35 and 24% in ωB97M-V.", "Energies are electronic ones, extrapolated to no smearing, with no zero-point, thermal or entropy terms and no spin–orbit coupling. They hold for this slab and coverage, and the slab's size wasn't varied for this case."], "reacting_bonds": {"site_and_mechanism": "Si goes to a bridging F of the same Y atom", "bonds_to_form": ["C154–Y27", "Si145–F128"], "bonds_to_break": ["Si145–C154"], "bonds_free_to_break_or_stay": ["F128–Y27"]}, "outcome": "One saddle was found on the path.", "values": [{"quantity": "barrier", "definition": "The energy of the saddle less that of the path's start.", "eV": {"r²SCAN+rVV10": 2.25, "HSE06-D3(BJ)": 2.29, "rev-vdW-DF2": 2.26, "RPBE": 2.66, "ωB97M-V": 2.26}, "agreement": "The slab's 4 methods with dispersion span 0.04 eV, or 2% of r²SCAN+rVV10's value.", "zero_point_term_to_add_eV": {"r²SCAN+rVV10": 0.0}}, {"quantity": "saddle's energy from the gas", "definition": "The energy of the saddle less that of the reactants apart. It's negative where the saddle lies below the gas's level.", "eV": {"r²SCAN+rVV10": 1.81, "HSE06-D3(BJ)": 1.8, "rev-vdW-DF2": 1.96, "RPBE": 3.12, "ωB97M-V": 1.81}, "agreement": "The slab's 4 methods with dispersion agree on the sign, and span 0.16 eV, or 9% of r²SCAN+rVV10's value. RPBE, without dispersion, has the same sign as r²SCAN+rVV10.", "zero_point_term_to_add_eV": {"r²SCAN+rVV10": 0.04}}, {"quantity": "reverse barrier", "definition": "The energy of the saddle less that of the path's end.", "eV": {"r²SCAN+rVV10": 1.31, "HSE06-D3(BJ)": 1.3, "rev-vdW-DF2": 1.26, "RPBE": 1.43, "ωB97M-V": 1.32}, "agreement": "The slab's 4 methods with dispersion span 0.06 eV, or 5% of r²SCAN+rVV10's value.", "zero_point_term_to_add_eV": {"r²SCAN+rVV10": 0.03}}, {"quantity": "largest rise", "definition": "Each method's own largest rise from one state to a later one, between the reactants and the products, among the states that it calculated. In r²SCAN+rVV10 it's from the path's start to the saddle.", "eV": {"r²SCAN+rVV10": 2.25, "HSE06-D3(BJ)": 2.29, "rev-vdW-DF2": 2.26, "RPBE": 3.12, "ωB97M-V": 2.26}, "agreement": "The slab's 4 methods with dispersion span 0.04 eV, or 2% of r²SCAN+rVV10's value.", "zero_point_term_to_add_eV": {"r²SCAN+rVV10": 0.0}}, {"quantity": "adsorption energy", "definition": "The energy of the path's start less that of the reactants apart. It's negative where the gas binds, before it reacts. Only places near the reacting sites were searched.", "eV": {"r²SCAN+rVV10": -0.44, "HSE06-D3(BJ)": -0.48, "rev-vdW-DF2": -0.3, "RPBE": 0.46, "ωB97M-V": -0.45}, "agreement": "The slab's 4 methods with dispersion agree on the sign, and span 0.18 eV, or 41% of r²SCAN+rVV10's value. RPBE, without dispersion, has the opposite sign to r²SCAN+rVV10.", "zero_point_term_to_add_eV": {"r²SCAN+rVV10": 0.04}}, {"quantity": "reaction energy", "definition": "The energy of the products apart less that of the reactants apart. It's negative where the step releases energy. The surface after was relaxed from this path's end, and may not be in its lowest form.", "eV": {"r²SCAN+rVV10": 1.27, "HSE06-D3(BJ)": 1.25, "rev-vdW-DF2": 1.28, "RPBE": 1.38, "ωB97M-V": 1.27}, "agreement": "The slab's 4 methods with dispersion agree on the sign, and span 0.03 eV, or 2% of r²SCAN+rVV10's value. RPBE, without dispersion, has the same sign as r²SCAN+rVV10.", "zero_point_term_to_add_eV": {"r²SCAN+rVV10": -0.04}}, {"quantity": "reaction energy before anything leaves", "definition": "The energy of the path's end less that of the reactants apart.", "eV": {"r²SCAN+rVV10": 0.5, "HSE06-D3(BJ)": 0.5, "rev-vdW-DF2": 0.7, "RPBE": 1.7, "ωB97M-V": 0.49}, "agreement": "The slab's 4 methods with dispersion agree on the sign, and span 0.21 eV, or 42% of r²SCAN+rVV10's value. RPBE, without dispersion, has the same sign as r²SCAN+rVV10.", "zero_point_term_to_add_eV": {"r²SCAN+rVV10": 0.02}}, {"quantity": "desorption energy of what leaves", "definition": "The energy of the products apart less that of the path's end. It includes the surface's relaxation afterwards, and no barrier to it was searched for.", "eV": {"r²SCAN+rVV10": 0.77, "HSE06-D3(BJ)": 0.75, "rev-vdW-DF2": 0.58, "RPBE": -0.31, "ωB97M-V": 0.78}, "agreement": "The slab's 4 methods with dispersion agree on the sign, and span 0.20 eV, or 26% of r²SCAN+rVV10's value. RPBE, without dispersion, has the opposite sign to r²SCAN+rVV10.", "zero_point_term_to_add_eV": {"r²SCAN+rVV10": -0.06}}], "rate_constants": {"about": "log₁₀ of rates in s⁻¹ over one saddle at one site, by harmonic transition-state theory. Each takes its method's energies, and r²SCAN+rVV10's quantum vibrations of the atoms that the zero-point terms cover, with those under 50 cm⁻¹ raised to that. The spread is that of the methods with dispersion. It isn't the whole error, since tunnelling, other paths, anharmonic motion and the other atoms' entropy are left out. None is given where a barrier is too low for the theory, or from a molecule that the method binds by under 3kT. They haven't been checked against measurements, and aren't rates of growth or etching.", "tables": [{"of": "From the gas over the saddle. It's for a free site and an ideal gas at 1 Torr, and holds while adsorbed molecules mostly desorb again. None is given where they would mostly fill the site.", "rates": [{"celsius": 150, "log10_per_second": {"r²SCAN+rVV10": -22.0, "HSE06-D3(BJ)": -21.9, "rev-vdW-DF2": -23.8, "RPBE": -37.7, "ωB97M-V": -22.1}, "spread_in_decades": 1.9}, {"celsius": 250, "log10_per_second": {"r²SCAN+rVV10": -17.7, "HSE06-D3(BJ)": -17.6, "rev-vdW-DF2": -19.2, "RPBE": -30.4, "ωB97M-V": -17.8}, "spread_in_decades": 1.6}, {"celsius": 350, "log10_per_second": {"r²SCAN+rVV10": -14.8, "HSE06-D3(BJ)": -14.7, "rev-vdW-DF2": -16.0, "RPBE": -25.4, "ωB97M-V": -14.8}, "spread_in_decades": 1.3}]}, {"of": "From the path's start over the saddle. The molecule can desorb instead, so this doesn't rank gases by how readily they react.", "rates": [{"celsius": 150, "log10_per_second": {"r²SCAN+rVV10": -15.5, "HSE06-D3(BJ)": -15.9, "rev-vdW-DF2": -15.6, "RPBE": null, "ωB97M-V": -15.6}, "spread_in_decades": 0.4}, {"celsius": 250, "log10_per_second": {"r²SCAN+rVV10": -10.4, "HSE06-D3(BJ)": -10.7, "rev-vdW-DF2": -10.5, "RPBE": null, "ωB97M-V": -10.5}, "spread_in_decades": 0.3}, {"celsius": 350, "log10_per_second": {"r²SCAN+rVV10": -6.9, "HSE06-D3(BJ)": -7.2, "rev-vdW-DF2": -7.0, "RPBE": null, "ωB97M-V": -7.0}, "spread_in_decades": 0.3}]}, {"of": "Backwards from the path's end over the saddle. The molecule can desorb instead, so this doesn't rank gases by how readily they react.", "rates": [{"celsius": 150, "log10_per_second": {"r²SCAN+rVV10": -4.3, "HSE06-D3(BJ)": -4.2, "rev-vdW-DF2": -3.7, "RPBE": null, "ωB97M-V": -4.4}, "spread_in_decades": 0.7}, {"celsius": 250, "log10_per_second": {"r²SCAN+rVV10": -1.3, "HSE06-D3(BJ)": -1.2, "rev-vdW-DF2": -0.8, "RPBE": null, "ωB97M-V": -1.4}, "spread_in_decades": 0.6}, {"celsius": 350, "log10_per_second": {"r²SCAN+rVV10": 0.8, "HSE06-D3(BJ)": 0.8, "rev-vdW-DF2": 1.1, "RPBE": null, "ωB97M-V": 0.7}, "spread_in_decades": 0.4}]}]}, "states": {"about": "All of these are r²SCAN+rVV10's, unless a key names another method. An atom's number is its place in the cell, and a bonded neighbour is any atom within about 1.3 times the sum of the covalent radii, which at a saddle can be a mere contact. Energies count from the surface before the step, with any arriving gas far away. An imaginary wavenumber is from DFT's curvature along a direction that the optimiser's model gave, so its size is a lower limit. Stiff vibrations are the harmonic ones above 1300 cm⁻¹, of the atoms around the reacting bonds alone. A slab's gap and edges are those of the whole thin slab at its k-points, surface states and underside included, so they aren't the material's own. Where a molecule has no bound empty level, its LUMO is a state of its box. The dipole is the whole cell's, and is positive where its positive end is on top.", "in_order": [{"state": "the surface before the step", "is": "a minimum", "lengths_Å": {"F128–Y27": 2.22}, "bonded_neighbours_Å": {"Y27": "8 F at 2.22 to 2.46", "F128": "Y28 2.22, Y27 2.22"}, "bader_charges_e": {"Y27": 2.42, "F128": -0.8}, "gap_eV": {"r²SCAN+rVV10": 7.86, "HSE06-D3(BJ)": 9.2}, "band_edges_from_the_vacuum_eV": {"r²SCAN+rVV10": {"highest_filled": -9.49, "lowest_empty": -1.62}, "HSE06-D3(BJ)": {"highest_filled": -10.59, "lowest_empty": -1.39}}, "dipole_e_Å": 0.0}, {"state": "the arriving gas", "is": "a molecule of SiC₄H₁₂", "lengths_Å": {"Si145–C154": 1.87}, "bonded_neighbours_Å": {"Si145": "C154 1.87, C158 1.87, C146 1.87, C150 1.87", "C154": "H157 1.09, H155 1.09, H156 1.09, Si145 1.87"}, "bader_charges_e": {"Si145": 2.94, "C154": -0.72}, "homo_lumo_gap_eV": {"r²SCAN+rVV10": 7.08, "HSE06-D3(BJ)": 7.36}}, {"state": "the path's start", "is": "a minimum", "energy_eV": -0.44, "lengths_Å": {"C154–Y27": 5.05, "Si145–F128": 3.34, "Si145–C154": 1.87, "F128–Y27": 2.2}, "bonded_neighbours_Å": {"Y27": "8 F at 2.20 to 2.47", "F128": "Y27 2.20, Y28 2.23", "Si145": "C154 1.87, C158 1.87, C150 1.88, C146 1.88", "C154": "H156 1.09, H157 1.09, H155 1.09, Si145 1.87"}, "bader_charges_e": {"Y27": 2.42, "F128": -0.8, "Si145": 2.94, "C154": -0.73, "sum over the atoms from the gas": 0.04}, "gap_eV": {"r²SCAN+rVV10": 5.96, "HSE06-D3(BJ)": 6.8}, "dipole_e_Å": 0.19}, {"state": "the saddle", "is": "a saddle", "energy_eV": 1.81, "lengths_Å": {"C154–Y27": 2.52, "Si145–F128": 1.78, "Si145–C154": 2.51, "F128–Y27": 2.44}, "angles_deg": {"Si145–C154–Y27": 91, "F128–Y27–C154": 68, "C154–Si145–F128": 79, "Y27–F128–Si145": 116}, "imaginary_wavenumber_per_cm": 172, "bonded_neighbours_Å": {"Y27": "8 F at 2.27 to 2.48, H156 2.41, C154 2.52", "F128": "Si145 1.78, Y28 2.32, Y27 2.44", "Si145": "F128 1.78, C150 1.87, C158 1.87, C146 1.89", "C154": "H155 1.09, H157 1.09, H156 1.10, Y27 2.52"}, "bader_charges_e": {"Y27": 2.37, "F128": -0.9, "Si145": 2.94, "C154": -0.53}, "gap_eV": {"r²SCAN+rVV10": 4.07, "HSE06-D3(BJ)": 4.84}, "dipole_e_Å": 0.15, "other_bonds_since_the_reactants": "Y27–H156 formed"}, {"state": "the path's end", "is": "a minimum", "energy_eV": 0.5, "lengths_Å": {"C154–Y27": 2.52, "Si145–F128": 1.65, "Si145–C154": 3.97, "F128–Y27": 4.97}, "bonded_neighbours_Å": {"Y27": "F102 2.23, F124 2.25, F57 2.27, F61 2.29, F101 2.31, F95 2.40, F67 2.47, H156 2.45, C154 2.52", "F128": "Si145 1.65, Y28 2.36", "Si145": "F128 1.65, C150 1.85, C158 1.85, C146 1.85", "C154": "H157 1.10, H155 1.10, H156 1.11, Y27 2.52, Y28 2.64"}, "bader_charges_e": {"Y27": 2.36, "F128": -0.88, "Si145": 3.05, "C154": -0.56}, "gap_eV": {"r²SCAN+rVV10": 4.95, "HSE06-D3(BJ)": 5.73}, "dipole_e_Å": 0.53, "other_bonds_since_the_reactants": "Y27–H156 and Y28–C154 formed"}, {"state": "the surface after the step", "is": "a minimum", "lengths_Å": {"C154–Y27": 2.58}, "stiff_vibrations_per_cm": [1426, 1440, 2917, 2954, 3024], "bonded_neighbours_Å": {"Y27": "F124 2.23, F102 2.24, F57 2.28, F61 2.29, F101 2.32, F95 2.38, F67 2.46, C154 2.58", "C154": "H157 1.10, H155 1.11, H156 1.11, Y28 2.57, Y27 2.58"}, "bader_charges_e": {"Y27": 2.37, "C154": -0.55}, "gap_eV": {"r²SCAN+rVV10": 5.07, "HSE06-D3(BJ)": 5.93}, "band_edges_from_the_vacuum_eV": {"r²SCAN+rVV10": {"highest_filled": -6.69, "lowest_empty": -1.62}, "HSE06-D3(BJ)": {"highest_filled": -7.3, "lowest_empty": -1.37}}, "dipole_e_Å": 0.05, "other_bonds_since_the_reactants": "Y28–C154 formed"}, {"state": "the leaving gas", "is": "a molecule of SiC₃H₉F", "lengths_Å": {"Si145–F128": 1.61}, "bonded_neighbours_Å": {"F128": "Si145 1.61", "Si145": "F128 1.61, C150 1.86, C158 1.86, C146 1.86"}, "bader_charges_e": {"F128": -0.88, "Si145": 3.06}, "homo_lumo_gap_eV": {"r²SCAN+rVV10": 7.31, "HSE06-D3(BJ)": 7.63}}]}, "structures": {"about": "Positions in Å of the reacting groups and the atoms that hold them, with the vacuum along +z. The minima and saddles are r²SCAN+rVV10's. The slab is periodic in its plane, so two bonded atoms may be printed a cell apart.", "the path's start": "Y27 10.52 5.58 14.09; Y28 9.04 2.39 14.15; F128 9.37 4.22 15.38; Si145 7.93 3.97 18.38; C146 8.06 2.37 17.39; H147 9.08 2.24 17.03; H148 7.83 1.49 17.99; H149 7.35 2.37 16.56; C150 7.16 5.31 17.32; H151 6.13 5.04 17.06; H152 7.13 6.28 17.83; H153 7.77 5.44 16.42; C154 9.63 4.49 18.94; H155 10.27 4.70 18.07; H156 9.60 5.39 19.56; H157 10.12 3.70 19.52; C158 6.82 3.68 19.87; H159 6.70 4.59 20.46; H160 5.82 3.35 19.55; H161 7.23 2.90 20.52", "the saddle": "Y27 10.57 5.59 14.32; Y28 9.00 2.29 14.05; F128 9.10 4.06 15.54; Si145 9.13 4.21 17.31; C146 7.61 3.08 17.38; H147 7.82 2.05 17.05; H148 7.29 2.99 18.43; H149 6.75 3.44 16.82; C150 8.49 5.88 17.82; H151 7.40 5.88 17.92; H152 8.91 6.15 18.79; H153 8.78 6.67 17.12; C154 11.30 5.31 16.72; H155 11.98 4.49 16.94; H156 11.96 6.06 16.24; H157 11.09 5.82 17.66; C158 10.30 3.19 18.35; H159 11.10 3.75 18.82; H160 9.72 2.67 19.11; H161 10.76 2.43 17.71", "the path's end": "Y27 10.51 5.58 14.10; Y28 9.04 2.39 14.23; F128 8.01 1.89 16.29; Si145 7.73 1.21 17.77; C146 7.32 -0.58 17.50; H147 7.99 -1.04 16.76; H148 7.46 -1.14 18.43; H149 6.28 -0.72 17.20; C150 6.33 2.18 18.49; H151 5.43 2.08 17.88; H152 6.10 1.84 19.50; H153 6.58 3.25 18.54; C154 9.42 4.33 15.99; H155 9.83 3.47 16.54; H156 9.97 5.17 16.45; H157 8.40 4.47 16.38; C158 9.32 1.42 18.69; H159 9.55 2.48 18.83; H160 9.26 0.95 19.68; H161 10.14 0.96 18.15"}, "run_times": ["search for a molecule's low forms with the learned potential OrbMol-v2, 2 runs (14 to 17 atoms): 22 to 34 s each on 8 vCPUs (AMD EPYC).", "search for the step's paths with the learned potential PET-MAD and D3(BJ) (161 atoms): 5,949 s on 16 vCPUs (AMD EPYC).", "r²SCAN+rVV10 relaxation, with the learned potential PET-MAD choosing the steps, 7 runs (144 to 161 atoms): 45 to 343 s each on 16 vCPUs (AMD EPYC, Intel Xeon).", "r²SCAN+rVV10 single point, with a search for lower electronic states, 10 runs (144 to 161 atoms): 117 to 457 s each on 16 vCPUs (AMD EPYC, Intel Xeon, Intel Xeon 6975P-C).", "r²SCAN+rVV10 relaxation of a molecule in the DFT code, with the learned potential PET-MAD choosing the steps, 3 runs (14 to 17 atoms): 24 to 93 s each on 8 vCPUs (AMD EPYC, Intel Xeon).", "r²SCAN+rVV10 single point of a molecule in the DFT code, with a search for lower electronic states, 5 runs (14 to 17 atoms): 28 to 65 s each on 8 vCPUs (AMD EPYC, AMD EPYC 9755).", "r²SCAN+rVV10 search for saddles and their ends in the DFT code, with the learned potential PET-MAD choosing the steps (161 atoms): 1,700 s on 16 vCPUs (AMD EPYC).", "rev-vdW-DF2 single point of a molecule in the DFT code, with a search for lower electronic states, 4 runs (14 to 17 atoms): 20 to 42 s each on 8 vCPUs (AMD EPYC, AMD EPYC 9755).", "RPBE single point of a molecule in the DFT code, with a search for lower electronic states, 4 runs (14 to 17 atoms): 11 to 24 s each on 8 vCPUs (AMD EPYC).", "HSE06-D3(BJ) single point of a molecule in the DFT code, with a search for lower electronic states, 3 runs (14 to 17 atoms): 30 to 38 s each on 8 vCPUs (AMD EPYC).", "ωB97M-V single point of a molecule in the DFT code, with a search for lower electronic states, 2 runs (14 to 17 atoms): 81 to 91 s each on 8 vCPUs (AMD EPYC).", "rev-vdW-DF2 single point, with a search for lower electronic states, 3 runs (144 to 147 atoms): 46 to 126 s each on 16 vCPUs (AMD EPYC).", "RPBE single point, with a search for lower electronic states, 3 runs (144 to 147 atoms): 39 to 53 s each on 16 vCPUs (AMD EPYC).", "HSE06-D3(BJ) single point, with a search for lower electronic states, 3 runs (144 to 147 atoms): 20 to 24 s each on one H200.", "ωB97M-V single point, with a search for lower electronic states, 3 runs (144 to 147 atoms): 43 to 89 s each on one H200.", "rev-vdW-DF2 single points on 4 structures in the DFT code, with a search for lower electronic states (161 atoms): 339 s on 16 vCPUs (AMD EPYC).", "RPBE single points on 4 structures in the DFT code, with a search for lower electronic states (161 atoms): 349 s on 16 vCPUs (Intel Xeon 6975P-C).", "HSE06-D3(BJ) single points on 4 structures in the DFT code, with a search for lower electronic states (161 atoms): 87 s on one H100.", "ωB97M-V single points on 4 structures in the DFT code, with a search for lower electronic states (161 atoms): 258 s on one H100.", "r²SCAN+rVV10 force constants by finite differences in the DFT code, 5 runs (144 to 161 atoms): 263 to 8,391 s each on 16 vCPUs (AMD EPYC, Intel Xeon).", "r²SCAN+rVV10 force constants by finite differences in the DFT code, 2 runs (14 to 17 atoms): 403 to 525 s each on 8 vCPUs (AMD EPYC).", "search for bound states with the learned potential PET-MAD and D3(BJ) (161 atoms): 318 s on 16 vCPUs (Intel Xeon).", "search for low forms with the learned potential PET-MAD and D3(BJ) (147 atoms): 2,642 s on 16 vCPUs (AMD EPYC).", "r²SCAN+rVV10 relaxation of a molecule in the DFT code, with the learned potential OrbMol-v2 choosing the steps, 2 runs (14 to 17 atoms): 19 to 21 s each on 16 vCPUs (AMD EPYC).", "HSE06-D3(BJ) single point of a molecule in the DFT code, with a search for lower electronic states (17 atoms): 10 s on one H200.", "ωB97M-V single point of a molecule in the DFT code, with a search for lower electronic states, 2 runs (14 to 17 atoms): 18 s each on one H200.", "a run of the DFT code that needed more memory (14 atoms): 55 s on 8 vCPUs (AMD EPYC)."]}